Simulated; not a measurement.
{"step": "Ta(CH3)2Cl* → Ta(CH3)Cl* + CH3*", "face": "Al₃Ta(110)", "about": "Part of a network of reactions for the thermal atomic layer deposition of Al3Ta on itself. The slab was cut from the crystal at rev-vdW-DF2's lattice (a = 3.846, c = 8.550 Å), and is 8.1 Å thick, with its lowest 57% of atoms held and Al outermost. In rev-vdW-DF2 it had the lowest surface energy of 23 endings of 9 low-index faces that aren't polar, each in its smallest cell, at chemical potentials midway between those of the film's equilibria with its two neighbouring solids. In rev-vdW-DF2's tests of this slab with Cl, CO and an adatom, a finer k-mesh than the energies' moved an energy of adsorption by up to 0.01 eV (0.7%), a wider cell (where the site was the same) by 0.01 eV (0.6%), and more held layers by 0.04 eV (2.3%), where the percentages are of those energies' mean size.", "method": "Plane-wave PAW DFT in our DFT code. rev-vdW-DF2 made the structures and vibrations, from starts that learned potentials proposed, and r²SCAN+rVV10, optB88-vdW and RPBE are single points on those structures. optB88-vdW is close kin to rev-vdW-DF2, so their agreement shows little, and RPBE has no dispersion, so it binds large fragments too weakly. A star marks what is adsorbed. Each fragment is alone in its cell on a clean face, where a film that grows is crowded and rough. Energies are electronic, with no zero-point energy unless they say so. The slab is Al66Ta18, with its lowest 48 atoms held, in a cell of 1.40 nm² by 25 Å, with a dipole correction. Its k-mesh is 2×2 shifted for structures and 3×3 for energies, which are extrapolated from a Gaussian smearing of 0.2 eV. Each energy had a search for lower electronic states. rev-vdW-DF2's also tested for a magnet, and the other methods have spin only where it found one. Wavenumbers are with the slab held still, so by the reduced mass the stretch of a bond to one of its atoms is too low, by up to about half where that atom is much the lighter. Reactants and products are each at their lowest found, and apart, from runs that aren't among those timed here. Atoms count as bonded within 1.22 times the sum of their covalent radii plus 0.1 Å, and hollows of different stacking aren't told apart.", "search": "The learned potential PET-MAD began 18 scans and 40 guesses with the bonds half made, and refined the lowest, which it also tried at 24 other places. Another learned potential climbed from 32 copies of the lowest tops. DFT tried 3 of the lowest paths, and a lower one may exist. Moves between sites and conformers are taken to be faster than the step. One calculator jumped between all these structures, which is the likely cause of any warning on its trajectory's energy.", "known_errors": ["Against 15 barriers of small molecules on Ru, Rh, Ir and NiAl, derived from measurements (three are those of functionals that match molecular beams, one of them RPBE), the mean absolute error was 0.41 eV (46% of the mean size) in rev-vdW-DF2, 0.50 (55%) in r²SCAN+rVV10, 0.35 (39%) in optB88-vdW and 0.16 (18%) in RPBE. On average rev-vdW-DF2 put the 7 from the gas 0.56 eV (77%) too low, the 5 splittings on the surface 0.29 eV (31%) too low and the 3 recombinations 0.28 eV (22%) too high. In rev-vdW-DF2, 29 differences between them of over 0.2 eV (0.87 on average) were 58% off, and 86% had the right sign. So rev-vdW-DF2 missed our pass mark (0.2 eV and 25%, with differences under 50% off and 85% right in sign). RPBE met it. Trends between faces are barely tested. No measured case had a halogen, a precursor or a large ligand, or was on Mo or a silicide.", "In all 26 whole reactions that were checked against tabulated enthalpies (of metal halides, carbonyls and RuO₄), all four methods put the way from the gaseous precursor to the film too far uphill, by a mean 1.6 to 1.9 eV a molecule (47% to 57% of the mean size). Their spread doesn't show this error, and how it's shared among the steps is unknown.", "A random 162 steps were searched again on PET-MAD alone, about three times as hard and from another seed. In rev-vdW-DF2 its top was over 0.1 eV lower (about 14% of a typical barrier) in 24, and that much higher in 11. Only 10 of the lower ones were converged saddles that lead to the products, and those were at most 0.5 eV lower.", "As a test of the program alone, VASP made r²SCAN+rVV10 single points on the same structures for 1099 steps of smaller fragments without spin. Its barriers differed from our DFT code's by a mean 0.004 eV (0.6% of their mean size), and by at most 0.03."], "outcome": "The top is a saddle that was converged on DFT's forces, with a negative curvature along its mode. DFT relaxations from its two sides gave the structures before and after it. Those could stop at 0.05 eV/Å, so either may be a shelf and no true minimum. The saddle's mode hardly changes the reacting Ta–C distance, so it's mainly another motion, such as a turn, a slide or an approach to the slab.", "top_above_the_reactants_eV": {"rev-vdW-DF2": 0.57, "r²SCAN+rVV10": 0.63, "optB88-vdW": 0.52, "RPBE": 0.39, "range": "0.24 eV, 45% of their mean size (0.11 eV without RPBE)"}, "reaction_energy_eV": {"rev-vdW-DF2": 0.11, "r²SCAN+rVV10": 0.26, "optB88-vdW": 0.03, "RPBE": -0.2, "range": "0.46 eV, 307% of their mean size (0.23 eV without RPBE)", "signs": "differ, but only by RPBE's"}, "rates": {"about": "By transition-state theory, at kT/h over the highest in free energy of the top and the two sides, with no tunnelling, diffusion or count of equivalent paths. Where two fragments meet, a constant is per site, and is to be multiplied by both coverages. The adsorbate's atoms vibrate harmonically on a rigid slab, with imaginary modes and those under 50 cm⁻¹ raised to that, which understates the entropy of what is loosely bound.", "°C": [200, 300, 400], "forward": {"rev-vdW-DF2_zero_point_change_to_the_top_eV": -0.03, "rev-vdW-DF2_prefactor_over_the_top_at_300_°C_per_s": "2.6e+13", "log10_rate_constant_per_s": {"rev-vdW-DF2": [7.6, 8.7, 9.4], "r²SCAN+rVV10": [7.0, 8.2, 9.0], "optB88-vdW": [8.1, 9.1, 9.8], "RPBE": [9.5, 10.2, 10.7], "range": [2.5, 2.0, 1.7], "range_without_RPBE": [1.1, 0.9, 0.8]}}, "backward": {"rev-vdW-DF2_zero_point_change_to_the_top_eV": -0.01, "rev-vdW-DF2_prefactor_over_the_top_at_300_°C_per_s": "4.3e+11", "log10_rate_constant_per_s": {"rev-vdW-DF2": [6.9, 7.7, 8.3], "r²SCAN+rVV10": [7.8, 8.5, 9.0], "optB88-vdW": [6.5, 7.4, 8.0], "RPBE": [5.5, 6.5, 7.3], "range": [2.3, 2.0, 1.7], "range_without_RPBE": [1.3, 1.1, 1.0]}}}, "in_rev-vdW-DF2": {"apart": {"Ta(CH3)2Cl*": "Ta to 4 Al and 1 Ta; C to 1 Al (×2); Cl to 1 Al", "Ta(CH3)Cl*": "Ta to 4 Al and 1 Ta", "CH3*": "C to 1 Al"}, "along_the_path": {"before": {"eV_against_the_top_on_the_structures_mesh": -0.55, "parting_Ta1–C2_Å": 2.37, "bonded": "Ta to 4 Al and 1 Ta; C to 1 Al; Cl to 1 Al"}, "top": {"eV_against_the_top_on_the_structures_mesh": 0.0, "parting_Ta1–C2_Å": 3.98, "bonded": "Ta to 5 Al and 1 Ta; C to 2 Al"}, "after": {"eV_against_the_top_on_the_structures_mesh": -0.44, "parting_Ta1–C2_Å": 5.1, "bonded": "Ta to 4 Al and 1 Ta; C to 1 Al"}}, "at_the_top": {"bonds_to_the_slab_Å": {"Ta1–Al(s)": [2.65, 2.77, 3.11, 3.21, 3.22], "Ta1–Ta(s)": [2.76], "C2–Al(s)": [2.1, 2.48]}, "own_bonds_Å": {"Ta1–C6": 2.15, "Ta1–Cl10": 2.34}, "bader_charge_e": -1.3, "bader_charges_e": {"Ta1": 0.59, "C2": -0.77, "C6": -0.47, "Cl10": -0.62}, "work_function_eV": {"clean": 4.01, "with_it": 4.19}, "d_band_centre_of_the_bonded_atoms_when_clean_eV": 0.47, "largest_move_of_a_slab_atom_Å": 0.22, "wavenumbers_cm-1": "38i 33 57 73 97 118 125 130 168 196 274 326 389 401 446 569 585 632 1125 1208 1340 1344 1372 1393 2770 2823 2888 2926 3012 3038", "structure_Å": "Ta1 0.00 0.00 1.39; C2 -3.14 2.38 1.96; H3 -2.97 1.53 2.64; H4 -4.24 2.59 2.05; H5 -2.71 3.30 2.38; C6 1.79 0.09 2.58; H7 1.56 0.95 3.25; H8 1.73 -0.83 3.19; H9 2.83 0.21 2.23; Cl10 -1.67 -0.63 2.89; Ta(s) -0.62 0.12 -1.30; Al(s) 2.10 0.12 -1.04; Al(s) 0.81 -2.16 0.09; Al(s) -2.00 2.23 0.21; Al(s) -1.95 -2.00 0.01; Al(s) 0.77 2.34 0.12; Al(s) -4.66 2.29 0.00"}}, "run_times": ["a search for a fragment's poses with the learned potential PET-MAD (94 atoms): 779 s on 16 vCPUs (AMD EPYC).", "a search for a step's saddles with the learned potential PET-MAD (94 atoms): 2,392 s on 16 vCPUs (Intel Xeon).", "rev-vdW-DF2 search for a saddle and its ends in our DFT code, with the learned potential PET-MAD choosing the steps, 2 runs (94 atoms): 863 to 1,163 s each on 16 vCPUs (AMD EPYC, Intel Xeon).", "rev-vdW-DF2 relaxation of a slab in our DFT code (84 atoms): 35 s on 16 vCPUs (AMD EPYC).", "rev-vdW-DF2 single point on a slab in our DFT code, with a search for lower electronic states, 3 runs (84 to 94 atoms): 18 to 240 s each on 16 vCPUs (AMD EPYC).", "r²SCAN+rVV10 single point on a slab in our DFT code, with a search for lower electronic states, 2 runs (84 to 94 atoms): 126 to 219 s each on 16 vCPUs (AMD EPYC).", "optB88-vdW single point on a slab in our DFT code, with a search for lower electronic states, 2 runs (84 to 94 atoms): 29 to 89 s each on 16 vCPUs (AMD EPYC, Intel Xeon).", "RPBE single point on a slab in our DFT code, with a search for lower electronic states, 2 runs (84 to 94 atoms): 28 to 67 s each on 16 vCPUs (AMD EPYC).", "searches for saddles and their ends with a learned potential, and not DFT (94 atoms): 41 s on one shared H100.", "rev-vdW-DF2 force constants of an adsorbate by finite differences in our DFT code, 2 runs (94 atoms): 652 to 658 s each on 16 vCPUs (AMD EPYC, Intel Xeon)."]}